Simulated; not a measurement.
{"formula": "MgScHfS4", "space_group": "Imma", "property": "orbital make-up of the electronic states", "method": {"name": "r²SCAN, with Löwdin's projections of the states", "program": "our DFT code", "known_error": "In our tests on 61 crystals, our DFT code and VASP agreed within 0.05 eV on a centre and 1 point on a share nine times in ten, but another choice of orbitals often changes a share by 10 to 60% of itself, and typically moves a centre by 0.1 eV, or by 0.3 for an early metal's d and 0.7 for a metal's p."}, "notes": ["Our DFT code projects the states on free atoms' orbitals, made orthogonal by Löwdin's method, and our own script averages over energy, so counts and shares are approximate.", "A shell's centre is the mean energy of the middle 80% of its filled states, over all its element's atoms, and its marks are the means around their 10% and 90% points. Its count includes its share of the bonds, so a formally empty shell has one too.", "Energies are from the Fermi level, and states are counted down to −17 eV. A shell may have gaps between its marks, so its centre is a mean and needn't be a level. Weight in a distant band can pull a mark far out, and the centre too.", "Densities of states are of both spins, and are converged to about 5%, except beside narrow peaks and in dips. Those at the Fermi level are averaged over about 0.1 eV, so beside a steep edge they take in its tail.", "The rest of the states lies in shells that aren't named, such as most elements' outer s, or in no orbital, as between the atoms. Most metals' empty p shells aren't projected on, so their neighbours' counts and shares take in part of that weight.", "The d shell of Sc is wide enough to take in part of the neighbours' states, so its weight in the filled states and at the Fermi level can be too high.", "These states are calculated without spin–orbit coupling, which would split Hf 5d."], "structure": {"cell": {"a": 7.393, "b": 7.594, "c": 10.656}, "sites": [["Mg", "4e", 0, 0.25, 0.6251], ["Sc", "4a", 0, 0, 0], ["Hf", "4c", 0.25, 0.25, 0.25], ["S", "8h", 0, 0.0136, 0.2442], ["S", "8i", 0.2376, 0.25, 0.0099]], "relaxed_in": "r²SCAN", "starting_structure": "a calculated one from the Alexandria database"}, "values": {"filled_shells": {"Sc 3d": {"electrons_per_atom": 1.7, "centre_eV": null, "lower_mark_eV": null, "upper_mark_eV": -0.6}, "Hf 5d": {"electrons_per_atom": 2.7, "centre_eV": null, "lower_mark_eV": null, "upper_mark_eV": -0.3}, "S 3p": {"electrons_per_atom": 4.9, "centre_eV": -4.72, "lower_mark_eV": -6.3, "upper_mark_eV": -3.3}}, "states_at_the_fermi_level_per_eV_per_atom": 0.37, "mean_states_per_eV_per_atom_in_ranges_from_the_fermi_level": {"−1.5 to 0 eV": 0.095, "−0.3 to 0 eV": 0.31, "0 to 0.3 eV": 0.48, "0 to 1.5 eV": 0.63}, "shares_at_the_fermi_level_percent": {"Hf 5d": 48, "Sc 3d": 31, "S 3p": 11, "the rest": 11}, "states_at_the_fermi_level_per_eV_per_atom_of_its_element": {"Sc 3d": 0.79, "Hf 5d": 1.24, "S 3p": 0.068}}, "ground_state": {"method": "r²SCAN", "program": "our DFT code", "energy_above_hull_meV_per_atom": 39, "magnetic_order": "none"}, "notes_on_the_results": {"notes": ["Part of Sc 3d lies far down, among the s bands, which pull its lower mark down to −11.0 eV, and can pull its centre too, which comes out at −4.51 eV, so neither is given as a value.", "Part of Hf 5d lies far down, among the s bands, which pull its lower mark down to −12.7 eV, and can pull its centre too, which comes out at −5.08 eV, so neither is given as a value.", "Within 1.5 eV of the Fermi level the density of states, per eV and atom and averaged over about 0.1 eV, is highest (0.78) at +1.20 eV. Unaveraged, it is under 0.002, as in a gap or a very light band, from about −2.58 to −0.83 eV."]}, "run_times": {"this_property": ["Our DFT code, r²SCAN single point with density of states (14 atoms, 7×7×7 k-mesh, 13×13×13 k-mesh for the density of states): 54 s on 16 vCPUs (AMD EPYC)."]}}